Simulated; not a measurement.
{"formula": "SrMg5Au2", "space_group": "Immm", "property": "optical response and colour of a metal", "method": {"name": "r²SCAN", "program": "dft", "known_error": "In our tests on 21 metals, its reflectance near 633 nm missed the measured one by 4 percentage points in the median, but by 19 to 28 in copper, TiN and AuAl₂, and in an earlier test by 38 in VN."}, "notes": ["The spectrum is that of independent particles, without local fields or spin–orbit coupling. The free electrons' damping isn't calculated, but taken as 0.1 eV. The transitions between bands are smeared by 0.1 eV, and their lifetimes, which would smooth peaks and dips, are left out.", "A reflectance is a flat surface's at normal incidence, and the colour is that of its mirror reflection in daylight. They and ε are means over polarisations. The film is free-standing and has that mean ε, and the sunlight is AM1.5G. The sphere is far smaller than the wavelength, and a value for a range is a mean over photon energy.", "r²SCAN puts the filled d bands of Au too high, so any transitions from them begin too low, in a true metal by some tenths of an eV.", "The lowest plasmon is taken as the first energy at which ε₁ rises through zero with an ε₂ under 2, or under 5 if that zero is sharp. The strongest peak of energy loss can lie far higher. Over 8 eV ε₁ often grazes zero, so the plasmon can be many eV wide, and another zero could have counted. Its energy hasn't been tested against measurement."], "structure": {"cell": {"a": 4.359, "b": 8.275, "c": 10.519}, "sites": [["Sr", "2a", 0, 0, 0], ["Mg", "2d", 0.5, 0, 0.5], ["Mg", "8l", 0, 0.1846, 0.3376], ["Au", "4j", 0.5, 0, 0.245]], "relaxed_in": "r²SCAN", "starting_structure": "a calculated one from the Alexandria database"}, "values": {"unscreened_plasma_energy_of_free_electrons_eV": 5.55, "least_unscreened_plasma_energy_over_polarisations_eV": 5.14, "polarisation_of_plasmon_and_onset": "along a", "lowest_plasmon_eV": 9.66, "interband_onset_eV": null, "reflectance_percent": {"450 nm": 71, "550 nm": 75, "633 nm": 74, "650 nm": 74}, "permittivity_at_633_nm": {"ε1": -15, "ε2": 13}, "interband_ε2": {"0.5 eV": 90, "0.75 eV": 50, "1 eV": 30, "1.25 eV": 20, "1.5 eV": 16, "2 eV": 12, "3 eV": 5.1, "5 eV": 2.3}, "plasmonic_quality_−ε1/ε2_at_633_nm": 1.2, "colour_CIELAB": {"L*": 89, "a*": 0, "b*": 3, "C*": 3}, "sunlight_absorbed_by_an_opaque_piece_percent": 23, "daylight_through_a_10_nm_film_percent": 33, "width_of_hyperbolic_range_eV": 0.0, "absorption_of_a_small_sphere_in_water_um2_per_um3": {"400 to 700 nm": 21, "700 to 1350 nm": 3.7}, "mean_interband_ε2_from_800_to_2500_nm": 37}, "ground_state": {"method": "r²SCAN", "program": "dft", "energy_above_hull_meV_per_atom": 13, "magnetic_order": "none"}, "notes_on_the_results": {"notes": ["The free electrons' plasma energy is 5.55 eV (6.1 along a, 5.1 along b and 5.4 along c). The plasmon is given for light polarised along a, where the crystal conducts best. With the transitions between bands, the lowest plasmon lies at 9.66 eV, where that polarisation's ε₁ rises through zero and ε₂, with the free electrons' part, is 0.79.", "Up to 8 eV, the mean ε₂ of the transitions between bands has a local peak of 2.7 at 5.3 eV. For light polarised along a, the ε₂ of the transitions between bands is already over 1 at 0.3 eV, the lowest energy that is looked at, so no onset is given. A clear window, in which it stays under 1 just above the plasmon, is looked for only where the plasmon lies under 5 eV.", "At 633 nm, depending on the polarisation, it reflects 77% along a, 74% along b and 72% along c, a contrast of 5 points.", "Between 0.5 and 5 eV, a small sphere of it in water absorbs with its most prominent peak at 4.46 eV, where its cross-section for each volume is 183 μm² per μm³ and ε is −3.1 + 2.1i for the polarisation that absorbs most. The sphere's plasmon needs ε₁ near −3.5 and a small ε₂."]}, "run_times": {"this_property": ["r²SCAN single point with independent-particle optics (8 atoms, 320 k-points, 80-point k-mesh for the optics, 111 bands, k·p interpolation between the k-points): 63 s on 4 vCPUs (AMD EPYC)."]}}